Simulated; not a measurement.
{"formula": "CuAu4Ge", "space_group": "C2/m", "property": "plasma frequency and Fermi velocity", "method": {"name": "r²SCAN", "program": "The DFT code and BoltzTraP2 26.3.1", "known_error": "In our tests on 28 metals, its plasma frequencies missed the measured ones by 13% in the median and were mostly too high, most of all in the magnets Fe and FeSn, at 1.7 and 2.6 times the measured."}, "notes": ["BoltzTraP2 interpolated the bands from 516 irreducible k-points. The sums over the Fermi surface are at 300 K, without spin–orbit coupling. The plasma frequency is Drude's, unscreened. All electrons are taken to have one mean free path λ, which isn't calculated. Correlations that make electrons heavier are left out."], "structure": {"cell": {"a": 7.911, "b": 4.565, "c": 5.826, "beta": 91.93}, "sites": [["Cu", "2a", 0, 0, 0], ["Au", "4i", 0.1708, 0, 0.6118], ["Au", "4i", 0.3348, 0, 0.086], ["Ge", "2d", 0, 0.5, 0.5]], "relaxed_in": "r²SCAN", "starting_structure": "a calculated one from the Alexandria database"}, "values": {"plasma_frequency_eV": 5.98, "rms_fermi_velocity_1e5_m_per_s": 9.13, "resistivity_times_mean_free_path_1e-16_ohm_m2": 13.5, "lowest_plasma_frequency_eV": 4.39, "highest_plasma_frequency_eV": 6.82, "resistivity_times_mean_free_path_along_best_axis_1e-16_ohm_m2": 10.8, "resistivity_times_mean_free_path_along_worst_axis_1e-16_ohm_m2": 23.3}, "ground_state": {"method": "r²SCAN", "program": "dft", "energy_above_hull_meV_per_atom": 103, "magnetic_order": "none"}, "notes_on_the_results": {"notes": ["The plasma frequency is 6.82 eV along b, 6.45 at 17° from the normal to the bc plane and 4.39 at 17° from c, with a root mean square of 5.98. On their own k-mesh, these sums have 0.29 states per eV and atom at the Fermi level.", "The resistivity times λ is 10.8 × 10⁻¹⁶ Ω m² along b, 11.5 at 16° from the normal to the bc plane and 23.3 at 16° from c, with a harmonic mean of 13.5."]}, "run_times": {"this_property": ["r²SCAN single point with band energies (6 atoms, 480 k-points, bands at 196 k-points): 38 s on 4 vCPUs (Intel Xeon).", "r²SCAN single point with band energies, 2 runs (6 atoms, 480 k-points): 9 s (bands at 516 k-points) and 17 s (bands at 320 k-points) on 16 vCPUs.", "BoltzTraP2, band interpolation and Boltzmann transport, 2 runs (6 atoms, 4 bands): 8 s (196 irreducible k-points) and 10 s (516 irreducible k-points) on 4 vCPUs (Intel Xeon).", "Together these used 11 vCPU-minutes."]}}